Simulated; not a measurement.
{"property": "hyperfine couplings of a paramagnetic defect, as ESR and ENDOR would see them", "host": "α-quartz SiO₂", "formula": "SiO2", "defect": "Mg on a site of Si next to an interstitial K", "symbol": "Mg_Si–K_i", "charge": 0, "spin_S": "1/2", "method": "Every coupling is calculated by DFT, and not measured, in the plane-wave PAW program VASP 6.6.1 (a patched build), with the tensors as in Szász, Hornos, Marsman and Gali (Phys. Rev. B 88, 075202). Each is under its method's name: the screened hybrid HSE06; DD-PBE0, an unscreened hybrid with a share of 1/ε∞ = 0.417 of exact exchange (with ε∞ from r²SCAN in our DFT code); the meta-GGA r²SCAN; or the GGA PBEsol. With less exact exchange a trapped carrier tends to spread further. The cell has 144 sites, on r²SCAN's lattice from our DFT code, with the Γ point alone, a cutoff of 405 eV and the PAW files K_sv, Mg_pv, O and Si_GW. The starting structure and the spin came from an earlier search over sites, shapes and spins, in r²SCAN and HSE06 in our DFT code. HSE06 relaxed it at that spin, aiming at forces under 0.05 eV/Å. Each method was then made self-consistent at that one structure and spin, from HSE06's orbitals. The contact term includes VASP's perturbative term for the core's polarisation at O, which VASP finds with a GGA's potential in every method. It leaves out the frozen core's polarisation at K, Mg and Si. The calculation is scalar-relativistic, with no spin–orbit coupling, and so has no g shift and no orbital term. It has no vibrations either. Nuclear spins, moments and abundances are from EasySpin's table, after Stone (IAEA INDC(NDS)-0658 and 0650).", "lab_check": "For nuclei other than transition-metal guests' own, the method passed its check against 73 measured couplings of 45 centres: HSE06's median error in a coupling's size was 7%, with 65 within 30%. DD-PBE0's was 7%, r²SCAN's 10% and PBEsol's 19%. HSE06's median error in 16 measured quadrupole couplings' sizes was 8%, and 58 of 71 centres had the point group of their source's model. Signs weren't checked, and many of the measured values were read from abstracts or from others' tables. Another 8 measured centres have no finished calculation.", "known_error": "In tests in HSE06 on a few centres, the largest coupling of the atom with the most spin changed by up to 7% in a cell twice as large (5 centres, in SiC, AlN, Si₃N₄ and HfO₂), by up to 3% with a higher cutoff and finer grids (9 centres), and by under 1% when relaxed further (10). In the first two of those tests, weaker couplings changed by up to 11% and 6%. All of those were at the Γ point. For five more centres in smaller cells of InGaZnO₄, In₂O₃ and ZnO, three of them at a mean-value point, the higher cutoff and finer grids changed none by over 4%. In narrower gaps the spin reaches further, and the errors are larger: for Se⁺ in Si, in PBEsol, 512 sites on a mesh changed the nearest Si's coupling by about 20%, and a weaker one by over a factor of two. Each PAW file was tested on a few small radicals or free ions, against all-electron X2C in PySCF in the same functional, with the coupling's operator by our own code. Each isotope below has VASP's error in a for the worst test with s-like spin, and for the worst with pure p or d spin, whose a comes from polarisation alone, where there was such a test. Those errors are percentages of the all-electron HSE06 value, and a positive one lies on the side away from zero. With p or d spin, much of r²SCAN's and PBEsol's difference from HSE06 in a is this error in the core's treatment, so b and the atoms' spins compare the functionals more fairly. The field gradients weren't tested in that way. Quadrupole couplings of B, Zn, Ga, Ge and In may be somewhat off. Searching 61 defects again, with three times the random moves, found a lower state at 7 of their 183 stable charges (4%).", "definitions": "Couplings are for H = S·A·I, with the state's whole spin S, and include the sign of the isotope's magnetic moment. The isotropic part a is the contact term. The axial part b is half of the dipolar principal value of largest size, so an axial tensor has a + 2b along its axis and a − b across it. At g = 2, 28.0 MHz splits a line by 1 mT. Vzz is the electric field gradient's principal value of largest size, and η is |Vxx − Vyy|/|Vzz|. In the methods other than HSE06, b and Vzz are from the principal values whose axes lie nearest to HSE06's. An atom's spin is the net spin, in electrons, of all the space that is nearer to it than to any other atom, so a vacancy's is shared among its neighbours. The parts by angular momentum are those within its PAW sphere, which misses much of a diffuse orbital and can take in some of a neighbour's. Places are in Å from the defect's middle. They and the axes are in the Cartesian frame of the primitive cell below. A small v is a vacancy.", "notes": ["DD-PBE0 gathers the spin more tightly, and has a force of 0.7 eV/Å at this structure. In a host that screens so weakly HSE06 can still spread a hole too far.", "A list of an atom's neighbours stops at twelve, so more can lie within its range of lengths."], "structure_in_HSE06": {"in_words": "One K lies between the sites, with 9 O at 2.43 to 3.07 Å, 1 Mg at 2.78 Å and 2 Si at 3.02 to 3.09 Å. One Mg lies 0.69 Å from a 4-fold site of Si, with 4 O at 1.82 to 2.03 Å. Those two atoms are 2.78 Å apart.", "atoms_as_element_x_y_z_spin": ["K -0.81 0.86 0.73 0.01", "Mg 0.81 -0.86 -0.73 -0.01", "O -0.23 -1.84 0.39 0.00", "O 2.68 -0.93 -0.97 0.59", "O -0.35 0.24 -1.74 0.00", "O 1.59 0.51 0.55 0.35"]}, "spin_on_all_atoms_by_element": {"HSE06": {"K": 0.01, "Mg": -0.01, "O": 1.0, "Si": 0.0}, "DD-PBE0": {"K": 0.0, "Mg": -0.01, "O": 1.0, "Si": 0.0}, "r²SCAN": {"K": 0.01, "Mg": -0.01, "O": 1.0, "Si": 0.0}, "PBEsol": {"K": 0.01, "Mg": -0.01, "O": 0.99, "Si": 0.01}}, "isotopes": {"²⁵Mg": {"I": "5/2", "γ/2π_MHz/T": -2.608, "Q_barn": 0.199, "natural_abundance_percent": 10.0, "tests_on_radicals": {"with s-like spin": {"all_electron_a_in_HSE06_MHz": -177, "VASP's_error_percent": {"HSE06": 0, "r²SCAN": -6, "PBEsol": 0}}, "VASP's_error_in_b_in_HSE06_percent": 1}}, "³⁹K": {"I": "3/2", "γ/2π_MHz/T": 1.989, "Q_barn": 0.0585, "natural_abundance_percent": 93.2581, "tests_on_radicals": {"with s-like spin": {"all_electron_a_in_HSE06_MHz": 217, "VASP's_error_percent": {"HSE06": -9, "r²SCAN": -9, "PBEsol": -7}}}}, "¹⁷O": {"I": "5/2", "γ/2π_MHz/T": -5.774, "Q_barn": -0.0256, "natural_abundance_percent": 0.038, "tests_on_radicals": {"with s-like spin": {"all_electron_a_in_HSE06_MHz": -275, "VASP's_error_percent": {"HSE06": 3, "r²SCAN": 15, "PBEsol": 6}}, "with pure p spin": {"all_electron_a_in_HSE06_MHz": -58.8, "VASP's_error_percent": {"HSE06": 5, "r²SCAN": 69, "PBEsol": 19}}, "VASP's_error_in_b_in_HSE06_percent": 2}}, "²⁹Si": {"I": "1/2", "γ/2π_MHz/T": -8.465, "natural_abundance_percent": 4.6832, "tests_on_radicals": {"with s-like spin": {"all_electron_a_in_HSE06_MHz": -416, "VASP's_error_percent": {"HSE06": 1, "r²SCAN": -5, "PBEsol": 2}}, "with pure p spin": {"all_electron_a_in_HSE06_MHz": -145, "VASP's_error_percent": {"HSE06": 3, "r²SCAN": -15, "PBEsol": 8}}, "VASP's_error_in_b_in_HSE06_percent": -1}}}, "about_the_shells": "No symmetry was imposed on the runs. The approximate point group has those of the crystal's operations that keep the nearby atoms within 0.07 Å (0.2 Å in a flexible network, if its bonds match), and the main spins and their couplings within 15%, in HSE06 or on a mesh if one was run. Spins and tensors are averaged over it, since the supercell and its k-point often have less symmetry than the defect. Where they split like nuclei by more than that, the group found is too low. A shell is the nuclei of one element that lie about as far from the defect's middle and whose principal values match within about 5% of the largest, by symmetry or by chance. Its values are their mean, and its place, neighbours and axis are those of one of them. Only the defect's own atoms, those with the most spin and the most strongly coupled are given, and none that lies nearly as close to the defect's image in the next cell. The values are for one frozen structure, whose spin can be gathered on fewer atoms than ESR finds. A real centre that hops or tunnels between like distortions shows their average, and one on another of the host's sites may differ.", "approximate_point_group": "C1", "shells": [{"nucleus": "²⁵Mg", "count": 1, "role": "the defect's own", "place_Å": "0.81 -0.86 -0.73", "from_the_nearest_atom_with_the_most_spin_Å": 1.88, "neighbours": "4 O at 1.82 to 2.03 Å", "spin_on_each_atom": {"HSE06": -0.007, "DD-PBE0": -0.009, "r²SCAN": -0.007, "PBEsol": -0.005}, "spin_in_its_sphere_in_HSE06": {"s": -0.002, "p": -0.002, "d": -0.001}, "isotropic_a_MHz": {"HSE06": 3.92, "DD-PBE0": 4.45, "r²SCAN": 3.69, "PBEsol": 3.48}, "axial_b_MHz": {"HSE06": -0.24, "DD-PBE0": -0.26, "r²SCAN": -0.22, "PBEsol": -0.24}, "principal_values_in_HSE06_MHz": [4.26, 4.05, 3.45], "axis_of_b_in_HSE06": "0.98 0.19 0.10", "quadrupole_coupling_eQVzz/h_MHz": {"HSE06": 21.3, "DD-PBE0": 20.7, "r²SCAN": 21.6, "PBEsol": 20.5}, "η_in_HSE06": 0.45}, {"nucleus": "³⁹K", "count": 1, "role": "the defect's own", "place_Å": "-0.81 0.86 0.73", "from_the_nearest_atom_with_the_most_spin_Å": 4.28, "neighbours": "9 O at 2.43 to 3.07 Å and 1 Mg at 2.78 Å", "spin_on_each_atom": {"HSE06": 0.005, "DD-PBE0": 0.003, "r²SCAN": 0.006, "PBEsol": 0.007}, "spin_in_its_sphere_in_HSE06": {"p": 0.003, "d": 0.001}, "isotropic_a_MHz": {"HSE06": 2.22, "DD-PBE0": 1.5, "r²SCAN": 2.65, "PBEsol": 2.21}, "axial_b_MHz": {"HSE06": 0.84, "DD-PBE0": 0.62, "r²SCAN": 0.91, "PBEsol": 0.94}, "principal_values_in_HSE06_MHz": [3.91, 1.39, 1.36], "axis_of_b_in_HSE06": "0.99 -0.11 0.05", "quadrupole_coupling_eQVzz/h_MHz": {"HSE06": -3.07, "DD-PBE0": -3.32, "r²SCAN": -3.13, "PBEsol": -2.82}, "η_in_HSE06": 0.34}, {"nucleus": "¹⁷O", "count": 1, "role": "the one with the most spin in HSE06", "place_Å": "2.68 -0.93 -0.97", "neighbours": "1 Si at 1.63 Å and 1 Mg at 1.88 Å", "spin_on_each_atom": {"HSE06": 0.593, "DD-PBE0": 0.681, "r²SCAN": 0.551, "PBEsol": 0.496}, "spin_in_its_sphere_in_HSE06": {"s": 0.01, "p": 0.494}, "isotropic_a_MHz": {"HSE06": -49.7, "DD-PBE0": -65.1, "r²SCAN": -75.9, "PBEsol": -28.0}, "core's_part_of_a_in_HSE06_MHz": 78.9, "axial_b_MHz": {"HSE06": -94.1, "DD-PBE0": -108, "r²SCAN": -87.7, "PBEsol": -76.4}, "principal_values_in_HSE06_MHz": [-238, 45.0, 43.8], "axis_of_b_in_HSE06": "-0.13 0.77 0.62", "quadrupole_coupling_eQVzz/h_MHz": {"HSE06": -9.31, "DD-PBE0": -11.2, "r²SCAN": -8.38, "PBEsol": -7.05}, "η_in_HSE06": 0.55}, {"nucleus": "¹⁷O", "count": 1, "place_Å": "1.59 0.51 0.55", "from_the_nearest_atom_with_the_most_spin_Å": 2.37, "neighbours": "1 Si at 1.61 Å, 1 Mg at 2.03 Å and 1 K at 2.43 Å", "spin_on_each_atom": {"HSE06": 0.348, "DD-PBE0": 0.284, "r²SCAN": 0.36, "PBEsol": 0.358}, "spin_in_its_sphere_in_HSE06": {"s": 0.012, "p": 0.293}, "isotropic_a_MHz": {"HSE06": -77.2, "DD-PBE0": -86.7, "r²SCAN": -88.1, "PBEsol": -53.4}, "core's_part_of_a_in_HSE06_MHz": 46.0, "axial_b_MHz": {"HSE06": -55.7, "DD-PBE0": -47.1, "r²SCAN": -56.9, "PBEsol": -54.2}, "principal_values_in_HSE06_MHz": [-189, -22.0, -21.1], "axis_of_b_in_HSE06": "0.79 -0.29 -0.54", "quadrupole_coupling_eQVzz/h_MHz": {"HSE06": -6.16, "DD-PBE0": -5.47, "r²SCAN": -6.03, "PBEsol": -5.74}, "η_in_HSE06": 0.87}, {"nucleus": "²⁹Si", "count": 1, "place_Å": "3.42 -0.13 -2.18", "from_the_nearest_atom_with_the_most_spin_Å": 1.63, "neighbours": "4 O at 1.60 to 1.63 Å", "spin_on_each_atom": {"HSE06": -0.003, "DD-PBE0": -0.004, "r²SCAN": -0.005, "PBEsol": -0.002}, "spin_in_its_sphere_in_HSE06": {"s": -0.003, "p": -0.006, "d": 0.002}, "isotropic_a_MHz": {"HSE06": 25.2, "DD-PBE0": 29.7, "r²SCAN": 25.6, "PBEsol": 21.6}, "axial_b_MHz": {"HSE06": -0.99, "DD-PBE0": -1.01, "r²SCAN": -0.82, "PBEsol": -0.85}, "principal_values_in_HSE06_MHz": [26.3, 26.0, 23.2], "axis_of_b_in_HSE06": "0.29 0.69 -0.66"}, {"nucleus": "¹⁷O", "count": 1, "place_Å": "3.37 -1.19 -3.40", "from_the_nearest_atom_with_the_most_spin_Å": 2.54, "neighbours": "2 Si at 1.62 Å", "spin_on_each_atom": {"HSE06": 0.039, "DD-PBE0": 0.033, "r²SCAN": 0.051, "PBEsol": 0.06}, "spin_in_its_sphere_in_HSE06": {"s": 0.001, "p": 0.036}, "isotropic_a_MHz": {"HSE06": -7.27, "DD-PBE0": -8.9, "r²SCAN": -9.69, "PBEsol": -5.39}, "core's_part_of_a_in_HSE06_MHz": 6.01, "axial_b_MHz": {"HSE06": -7.5, "DD-PBE0": -6.69, "r²SCAN": -9.32, "PBEsol": -10.3}, "principal_values_in_HSE06_MHz": [-22.3, 0.27, 0.18], "axis_of_b_in_HSE06": "-0.33 -0.32 0.89", "quadrupole_coupling_eQVzz/h_MHz": {"HSE06": -5.07, "DD-PBE0": -5.23, "r²SCAN": -4.72, "PBEsol": -4.61}, "η_in_HSE06": 0.13}, {"nucleus": "¹⁷O", "count": 1, "place_Å": "0.86 2.63 2.04", "from_the_nearest_atom_with_the_most_spin_Å": 5.01, "neighbours": "2 Si at 1.64 to 1.66 Å and 1 K at 2.77 Å", "spin_on_each_atom": {"HSE06": 0.009, "DD-PBE0": 0.006, "r²SCAN": 0.012, "PBEsol": 0.014}, "spin_in_its_sphere_in_HSE06": {"s": 0.001, "p": 0.008}, "isotropic_a_MHz": {"HSE06": -7.21, "DD-PBE0": -5.71, "r²SCAN": -8.8, "PBEsol": -7.97}, "core's_part_of_a_in_HSE06_MHz": 1.18, "axial_b_MHz": {"HSE06": -1.76, "DD-PBE0": -1.3, "r²SCAN": -2.15, "PBEsol": -2.38}, "principal_values_in_HSE06_MHz": [-10.7, -5.5, -5.39], "axis_of_b_in_HSE06": "0.10 0.90 0.43", "quadrupole_coupling_eQVzz/h_MHz": {"HSE06": -5.68, "DD-PBE0": -5.72, "r²SCAN": -5.44, "PBEsol": -5.36}, "η_in_HSE06": 0.33}, {"nucleus": "²⁹Si", "count": 1, "place_Å": "2.12 1.73 1.46", "from_the_nearest_atom_with_the_most_spin_Å": 3.65, "neighbours": "4 O at 1.59 to 1.66 Å", "spin_on_each_atom": {"HSE06": 0.006, "DD-PBE0": 0.004, "r²SCAN": 0.006, "PBEsol": 0.008}, "spin_in_its_sphere_in_HSE06": {"s": -0.001, "p": 0.001, "d": 0.004}, "isotropic_a_MHz": {"HSE06": 5.33, "DD-PBE0": 4.58, "r²SCAN": 7.41, "PBEsol": 6.32}, "axial_b_MHz": {"HSE06": -2.01, "DD-PBE0": -1.82, "r²SCAN": -1.93, "PBEsol": -1.89}, "principal_values_in_HSE06_MHz": [7.58, 7.1, 1.32], "axis_of_b_in_HSE06": "0.76 0.58 0.29"}], "agreement_between_methods": {"about": "Each is against HSE06. The overlap is 1 − Σ|s − s′|/Σ(|s| + |s′|) over all atoms, and is 1 where their spins are the same. The counts and the mean are over the shells above that have a principal value of 5 MHz or more in HSE06, and the mean is of the changes' sizes, in the principal value whose axis lies nearest to that of HSE06's largest.", "DD-PBE0": {"overlap_of_the_atoms'_spins": 0.91, "shells_with_the_same_sign_of_a": "6 of 6", "same_strongest_shell": true, "mean_change_in_the_largest_principal_value_percent": 13}, "r²SCAN": {"overlap_of_the_atoms'_spins": 0.96, "shells_with_the_same_sign_of_a": "6 of 6", "same_strongest_shell": true, "mean_change_in_the_largest_principal_value_percent": 15}, "PBEsol": {"overlap_of_the_atoms'_spins": 0.91, "shells_with_the_same_sign_of_a": "6 of 6", "same_strongest_shell": true, "mean_change_in_the_largest_principal_value_percent": 17}}, "host_crystal": {"space_group": "P3_221", "primitive_cell_Å": ["4.9192 0.0000 0.0000", "-2.4596 4.2602 0.0000", "0.0000 0.0000 5.4160"], "supercell_matrix": [[-2, 1, 0], [-2, -3, 0], [2, 1, 2]], "nearest_image_Å": 13}, "run_times": ["a rough start in PBEsol or PBEsol+U, an HSE06 relaxation, and the couplings in HSE06 and then in the three other methods, in VASP (145 atoms): 3,957 s on 16 vCPUs (Intel Xeon)."]}